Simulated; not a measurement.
{"material": "amorphous SiO₂/largely crystalline HfO₂ with an oxide layer of 50% Hg and 50% La", "family": "dipole layers between amorphous silica and largely crystalline hafnia", "design": {"dopant": "La", "codopant": "Hg", "share": 50}, "added_cations_1e14_per_cm2": {"Hg": 3.63, "La": 3.63}, "method": "Learned potentials made this structure. NEP89 quenched the two films, and PET-MAD relaxed them, and then, with every mass set to 25 u, melted the middle of the stack at 5000 K, held it at 3200 K for 4.5 ps, cooled it to 1400 K in 9 ps and then to 100 K, and relaxed it. r²SCAN at 500 eV (PAW, Γ point, dipole correction) then relaxed it for up to 12 steps, towards 0.12 eV/Å. Atoms tagged 0 stayed where the potentials put them, and those tagged 2 moved as one body. The undoped stacks' and crystalline oxides' values were calculated beforehand in the DFT code, with the same PAW files. A threshold shift is the vacuum step of a blank, which is the same stack with a layer of HfO₂, less this stack's.", "check_against_measurements": "This method missed its check: for six elements, differences between mean shifts were 0.32 V off, where 0.25 was allowed and predicting no change gives 0.44. That supports a large change's direction, and not its size. The other quantities are unchecked. No measured shift was compared for Hg.", "limits": "There is no silicon channel, gate metal or fixed charge, and the layer was put at the interface by hand. The potentials have no explicit long-range electrostatics. PET-MAD's energies favour large dipoles more than r²SCAN's do, so it probably exaggerates differences between layers. The slab's free faces can set its gap. The melt's height is fixed by an assumed volume for each oxide, which the added thickness mostly repeats.", "note": "This is one small glass. Its step scatters from glass to glass by 0.6 to 1.2 V, depending on the layer, so only the mean of many is a prediction. A state's shares are as the DFT code divides it among the atoms, and another division would give other shares.", "zero_of_the_shifts": "The blank only adds HfO₂ to HfO₂, which should shift nothing, yet its vacuum step lies 0.26 ± 0.05 V from that of the stack with no layer, for an unknown cause. So the zero of these shifts is unsure by about that much, and those from the blank were mostly more negative than the measured ones.", "r2SCAN": {"vacuum_step_hafnia_less_silica_eV": -2.453, "slab_gap_eV": 2.174, "highest_filled_state_shares": {"O": 0.9, "Si": 0.02, "Hf": 0.0, "Hg": 0.07, "La": 0.01}, "lowest_empty_state_shares": {"O": 0.49, "Si": 0.02, "Hf": 0.05, "Hg": 0.41, "La": 0.03}, "threshold_shift_V": 0.623, "largest_force_left_eV_per_angstrom": 1.284, "dopants": {"Hg": {"effective_coordination_number": 2.63, "oxygen_bond_angstrom": 2.115, "share_of_its_oxygens_on_Si": 0.55, "share_of_its_oxygens_on_Hf": 0.36}, "La": {"effective_coordination_number": 4.63, "oxygen_bond_angstrom": 2.381, "share_of_its_oxygens_on_Si": 0.65, "share_of_its_oxygens_on_Hf": 0.41}}, "Si_O_Si_bridges": 39, "oxygens_on_one_Si": 18, "O_O_bonds": 0}, "structure_from_the_learned_potentials": {"cell_angstrom": [10.5, 10.5, 29.0], "elements": "O O Si O O Si O O O O Si Si O Si O O Si Si Si O Si O O O Si Si O O O O Si Si O O O O Si O O O O O Si O Si Si O Si O O O O Si O O O O O O O O Si O Si Si Si O O Si O O O O O Hf O O O O O O Hf Hf Hf Hf O Hf Hf O O O O O O O Hf O Hf O O O O O O Hf O Hf Hf O O Hf O Hf O O O O O Hf Hf Hf O O Hf O O O Hf O O O Hf Hf O O Hf O O O O Hf Hf O O Hg O Hg O O O La O O O O O La Hg La La O Hg", "tags": "100111001101111001110010100101000110100000010100001100010110011111110101211221212111122111112222212112211222112221221111111122221112212212112222111111111111111111", "positions_angstrom": [[9.58, 8.771, 12.109], [4.109, 6.675, 7.295], [1.584, 4.051, 7.818], [8.469, 1.293, 13.981], [4.669, 6.506, 10.891], [1.215, 3.97, 10.774], [2.352, 7.379, 5.542], [8.678, 5.124, 7.435], [3.491, 2.076, 9.955], [7.154, 5.513, 11.029], [1.629, 8.667, 6.262], [3.183, 7.411, 16.521], [1.615, 6.944, 16.247], [1.507, 8.936, 9.458], [6.471, 1.21, 12.164], [1.655, 8.47, 7.888], [7.398, 9.168, 8.351], [7.26, 9.384, 17.308], [8.047, 1.48, 12.466], [6.733, 9.239, 12.283], [3.836, 0.393, 6.12], [2.869, 3.189, 7.35], [0.813, 7.125, 13.288], [0.127, 3.354, 7.654], [0.194, 8.636, 13.36], [7.943, 5.652, 6.071], [7.91, 9.407, 5.251], [0.033, 9.599, 9.763], [6.96, 10.434, 7.431], [1.852, 7.772, 10.473], [5.672, 6.67, 7.715], [6.789, 10.482, 5.81], [5.194, 10.15, 5.57], [2.544, 10.169, 9.66], [4.367, 9.91, 12.849], [5.534, 3.272, 6.476], [9.301, 9.722, 10.797], [0.074, 8.82, 5.774], [6.182, 8.06, 8.41], [6.534, 6.389, 6.383], [7.602, 4.289, 5.199], [2.514, 9.981, 5.868], [3.943, 3.288, 6.12], [5.059, 10.479, 10.285], [9.007, 8.393, 5.977], [5.612, 10.35, 11.858], [3.984, 0.674, 7.725], [2.973, 6.073, 6.289], [8.116, 2.613, 7.102], [3.692, 1.853, 5.366], [8.705, 3.541, 9.514], [1.732, 4.475, 9.357], [9.042, 3.619, 7.95], [3.614, 4.779, 5.466], [7.008, 1.477, 5.166], [1.413, 9.684, 13.166], [8.846, 6.849, 5.424], [2.516, 3.933, 11.696], [9.54, 5.945, 15.69], [8.65, 8.45, 7.575], [5.913, 5.393, 8.683], [3.812, 0.595, 9.375], [8.408, 3.048, 12.098], [9.425, 3.47, 10.954], [3.844, 2.985, 11.274], [5.659, 5.351, 10.352], [7.216, 9.943, 15.787], [5.082, 3.895, 10.804], [7.038, 2.917, 5.936], [7.964, 9.403, 9.85], [1.665, 5.462, 7.04], [3.966, 2.088, 12.572], [0.461, 6.017, 23.828], [4.195, 9.419, 20.225], [3.374, 4.383, 19.544], [8.101, 7.758, 21.819], [5.381, 0.763, 22.014], [6.85, 6.545, 19.57], [8.146, 2.507, 23.774], [8.45, 4.322, 18.559], [0.456, 2.517, 23.833], [6.859, 0.644, 19.883], [1.822, 7.661, 19.616], [10.278, 4.268, 19.358], [5.277, 7.875, 19.369], [0.454, 9.52, 23.834], [6.853, 4.258, 23.401], [8.572, 7.77, 19.642], [1.595, 5.529, 19.602], [6.842, 9.052, 19.994], [1.615, 9.811, 19.679], [0.03, 0.943, 17.497], [8.101, 4.256, 21.816], [8.146, 9.503, 23.78], [5.38, 4.263, 22.011], [1.603, 7.768, 23.405], [0.131, 0.765, 22.017], [3.253, 0.696, 19.503], [2.851, 7.774, 21.818], [9.455, 6.027, 20.256], [0.332, 3.865, 17.556], [8.101, 0.755, 21.821], [5.38, 7.766, 22.013], [9.432, 9.578, 20.227], [4.893, 2.492, 17.387], [0.129, 7.768, 22.018], [4.265, 2.514, 22.3], [6.852, 7.758, 23.404], [6.743, 2.613, 16.773], [4.172, 6.199, 20.169], [1.601, 0.768, 23.408], [8.15, 6.002, 23.774], [9.516, 2.512, 22.302], [3.937, 2.542, 20.26], [5.704, 2.511, 23.828], [2.897, 9.519, 23.778], [3.1, 5.736, 13.869], [3.126, 1.013, 17.488], [6.97, 4.419, 19.747], [10.18, 7.576, 16.451], [1.587, 2.372, 17.104], [3.063, 3.693, 17.705], [5.251, 0.908, 18.764], [0.071, 0.672, 19.443], [2.852, 4.266, 21.815], [2.902, 6.018, 23.769], [2.899, 2.521, 23.777], [9.518, 6.012, 22.302], [4.327, 6.31, 16.551], [1.593, 2.005, 19.39], [0.129, 7.694, 18.586], [9.514, 9.515, 22.306], [6.85, 0.758, 23.405], [5.832, 8.684, 17.621], [5.708, 6.012, 23.825], [4.269, 6.015, 22.296], [6.866, 2.525, 20.275], [0.13, 4.263, 22.017], [9.694, 2.441, 20.18], [4.236, 2.476, 15.503], [1.606, 4.265, 23.403], [4.264, 9.515, 22.304], [5.703, 9.511, 23.832], [2.852, 0.772, 21.822], [4.635, 4.642, 15.026], [10.396, 4.784, 11.403], [7.297, 5.238, 15.431], [3.416, 8.647, 15.439], [7.831, 0.205, 18.149], [8.392, 8.209, 17.554], [2.806, 0.943, 14.055], [3.157, 7.889, 18.171], [0.329, 2.588, 10.708], [5.309, 4.184, 18.671], [8.978, 0.683, 11.382], [10.058, 8.78, 14.886], [8.59, 1.664, 16.128], [5.371, 9.272, 15.06], [3.082, 7.594, 12.325], [1.09, 5.112, 14.415], [1.288, 2.563, 15.152], [7.068, 7.376, 11.705]]}, "structure_after_r2SCAN": {"cell_angstrom": [10.5, 10.5, 29.0], "elements": "O O Si O O Si O O O O Si Si O Si O O Si Si Si O Si O O O Si Si O O O O Si Si O O O O Si O O O O O Si O Si Si O Si O O O O Si O O O O O O O O Si O Si Si Si O O Si O O O O O Hf O O O O O O Hf Hf Hf Hf O Hf Hf O O O O O O O Hf O Hf O O O O O O Hf O Hf Hf O O Hf O Hf O O O O O Hf Hf Hf O O Hf O O O Hf O O O Hf Hf O O Hf O O O O Hf Hf O O Hg O Hg O O O La O O O O O La Hg La La O Hg", "tags": "100111001101111001110010100101000110100000010100001100010110011111110101211221212111122111112222212112211222112221221111111122221112212212112222111111111111111111", "positions_angstrom": [[9.59, 8.991, 12.024], [4.109, 6.675, 7.295], [1.584, 4.051, 7.818], [8.879, 1.041, 13.564], [4.674, 6.542, 10.843], [1.231, 3.886, 10.722], [2.352, 7.379, 5.542], [8.678, 5.124, 7.435], [3.422, 2.01, 9.914], [7.09, 5.478, 11.073], [1.629, 8.667, 6.262], [3.332, 7.293, 16.074], [1.737, 6.842, 15.904], [1.507, 8.926, 9.426], [6.51, 1.217, 12.198], [1.655, 8.47, 7.888], [7.398, 9.168, 8.351], [7.388, 9.226, 16.865], [8.111, 1.468, 12.234], [6.788, 9.268, 12.158], [3.836, 0.393, 6.12], [2.869, 3.189, 7.35], [0.643, 7.189, 13.251], [0.127, 3.354, 7.654], [0.2, 8.759, 13.224], [7.943, 5.652, 6.071], [7.91, 9.407, 5.251], [0.112, 9.753, 9.656], [6.96, 10.434, 7.431], [1.631, 7.715, 10.445], [5.672, 6.67, 7.715], [6.789, 10.482, 5.81], [5.194, 10.15, 5.57], [2.745, 9.954, 9.744], [4.389, 9.832, 12.56], [5.534, 3.272, 6.476], [9.346, 9.817, 10.636], [0.074, 8.82, 5.774], [6.182, 8.06, 8.41], [6.534, 6.389, 6.383], [7.602, 4.289, 5.199], [2.514, 9.981, 5.868], [3.943, 3.288, 6.12], [5.242, 10.588, 10.128], [9.007, 8.393, 5.977], [5.671, 10.392, 11.706], [3.984, 0.674, 7.725], [2.973, 6.073, 6.289], [8.116, 2.613, 7.102], [3.692, 1.853, 5.366], [8.687, 3.627, 9.519], [1.757, 4.491, 9.359], [9.042, 3.619, 7.95], [3.614, 4.779, 5.466], [7.008, 1.477, 5.166], [1.497, 9.684, 12.99], [8.846, 6.849, 5.424], [2.486, 3.797, 11.693], [9.472, 5.926, 15.359], [8.65, 8.45, 7.575], [5.913, 5.393, 8.683], [3.853, 0.552, 9.337], [8.426, 3.074, 12.073], [9.449, 3.482, 10.916], [3.838, 2.914, 11.21], [5.623, 5.344, 10.321], [7.386, 9.756, 15.344], [5.015, 3.895, 10.746], [7.038, 2.917, 5.936], [8.0, 9.312, 9.835], [1.665, 5.462, 7.04], [4.042, 1.994, 12.469], [0.644, 5.967, 23.382], [4.364, 9.355, 19.771], [3.556, 4.339, 19.129], [8.284, 7.708, 21.373], [5.564, 0.713, 21.568], [7.037, 6.488, 19.14], [8.329, 2.456, 23.328], [8.634, 4.296, 18.216], [0.639, 2.467, 23.387], [7.14, 0.577, 19.425], [2.027, 7.614, 19.2], [10.482, 4.235, 18.993], [5.464, 7.796, 18.962], [0.637, 9.47, 23.388], [7.036, 4.207, 22.955], [8.738, 7.72, 19.229], [1.783, 5.474, 19.174], [6.999, 9.008, 19.575], [1.827, 9.749, 19.24], [0.271, 0.859, 17.159], [8.284, 4.205, 21.37], [8.329, 9.453, 23.334], [5.564, 4.212, 21.565], [1.786, 7.718, 22.959], [0.314, 0.715, 21.571], [3.487, 0.635, 19.071], [3.034, 7.724, 21.372], [9.659, 5.994, 19.82], [0.501, 3.86, 17.176], [8.284, 0.704, 21.375], [5.564, 7.716, 21.567], [9.58, 9.564, 19.774], [5.145, 2.479, 17.047], [0.312, 7.717, 21.572], [4.448, 2.463, 21.854], [7.035, 7.708, 22.958], [7.074, 2.786, 16.297], [4.353, 6.137, 19.742], [1.784, 0.717, 22.962], [8.334, 5.952, 23.328], [9.7, 2.462, 21.857], [4.167, 2.49, 19.788], [5.888, 2.461, 23.382], [3.08, 9.469, 23.333], [3.046, 5.791, 13.59], [3.308, 0.985, 17.077], [7.137, 4.369, 19.396], [10.364, 7.524, 16.102], [1.745, 2.353, 16.78], [3.296, 3.615, 17.295], [5.489, 0.84, 18.308], [0.305, 0.621, 19.114], [3.035, 4.216, 21.369], [3.085, 5.968, 23.323], [3.082, 2.471, 23.331], [9.702, 5.962, 21.856], [4.469, 6.18, 15.992], [1.805, 1.975, 19.016], [0.315, 7.674, 18.164], [9.698, 9.464, 21.86], [7.033, 0.708, 22.96], [5.959, 8.564, 17.192], [5.891, 5.961, 23.379], [4.452, 5.964, 21.851], [7.004, 2.468, 19.833], [0.314, 4.212, 21.571], [9.871, 2.393, 19.752], [4.568, 2.344, 15.187], [1.789, 4.215, 22.957], [4.447, 9.465, 21.858], [5.886, 9.461, 23.386], [3.035, 0.722, 21.376], [4.316, 4.371, 14.607], [10.471, 4.729, 11.464], [8.033, 4.538, 15.94], [3.539, 8.576, 15.059], [7.974, 0.07, 17.667], [8.53, 8.077, 17.155], [2.97, 0.74, 13.947], [3.349, 7.747, 17.734], [0.3, 2.559, 10.592], [5.513, 4.184, 18.247], [8.884, 0.832, 10.964], [10.164, 9.004, 14.801], [8.863, 1.138, 15.7], [5.563, 9.019, 14.56], [3.067, 7.676, 12.14], [1.046, 5.006, 13.908], [1.422, 2.464, 14.848], [7.089, 7.392, 11.59]]}, "run_times": ["melt and quench of 2 cells with the learned potential PET-MAD, 64 runs (162 atoms): 2,483 to 5,645 s each on 4 vCPUs (AMD EPYC, Intel Xeon).", "r²SCAN relaxation, 117 runs (162 atoms): 129 to 1,489 s each on 16 vCPUs (AMD EPYC, Intel Xeon).", "HSE06 single point, 3 runs (162 atoms): 426 to 849 s each on 16 vCPUs (AMD EPYC, Intel Xeon)."]}